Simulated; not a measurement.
{"film": "amorphous In–Ga–Zn oxide (In:Ga:Zn = 1:1:2)", "defect": "two H in an oxygen vacancy", "method": "Plane-wave PAW DFT in VASP 6.6.1, with the potentials In_d, Ga_d_GW, Zn, O and H, at 450 eV, in a periodic amorphous cell of about 72 metal atoms, made self-consistent at the one k-point (¼, ¼, ¼). Each run begins with a rough one in PBEsol, which in a charged cell gives a BRMIX warning, as it starts from neutral atoms. Every run is a single point at a structure that r²SCAN relaxed in our DFT code, in a cell that a learned potential had quenched. A defect's structure is a minimum from a search about one site. It needn't be the lowest there, nor its charge the stable one. The cell has one defect for about 100 O, and a uniform background cancels any charge. Its O are matched to the perfect film's by the least movement, which also names any vacant site, and a distance from the defect is from the nearest of that site and its H. r²SCAN and LAK are meta-GGAs, and HSE06 is a screened hybrid. A quadrupole coupling, as NMR sees it, is C_Q = eQV_zz/h, where V_zz is the largest principal value in size of the electric field gradient at the nucleus, with the atoms at rest and no spin. η is that tensor's asymmetry, from 0 to 1, and near 1 the sign of C_Q means little. Q is 2.85783 for ²H, −25.58 for ¹⁷O, 772 for ¹¹⁵In, 107 for ⁷¹Ga and 122 for ⁶⁷Zn, in mb (Pyykkö, Mol. Phys. 116, 1328, 2018), the last good to 8%. The cores are frozen, so their polarisation is left out. The atoms described are any H, any hydroxyl's O, the nearest metal to any H on metal and, where electrons are trapped, the nearby metal or pair of metals whose spheres gain most s electrons in r²SCAN. Beside an H, those must also match the metals that hold the electrons in our DFT code. If that leaves no O or no metal, the most changed one is added, which is that within 4 Å whose 1s level the defect moves most, up or down. In, Ga and Zn count as bonded to O within 2.65, 2.35 and 2.5 Å, and to H within 2.45, 2.2 and 2.25, and H to O within 1.3.", "film's_making": "The film is modelled by 8 cubic, periodic and stoichiometric cells of 162 atoms, with no surface and no hydrogen of their own. A learned potential cooled each from a melt, at 30 K/ps from 1,900 to 700 K, at no pressure. Most compositions were cooled more slowly, but those like this one then tend to crystallise. r²SCAN relaxed the cells to zero pressure, though a cube keeps a shear stress of about 1 GPa, and aged them: it put a vacancy (neutral, and +2) or a proton at each O, or a hydride beside each metal atom, relaxed, undid that and relaxed again, and kept any form that was over 0.04 eV lower with no O–O or metal–metal bond. A wider search can still find lower ones. A sputtered or ALD film isn't made so, and its structure may differ.", "known_errors": "Against PySCF's r²SCAN with all electrons in 11 small molecules, the gradients at In, Ga and Zn were on average 10 to 12% too small with the usual potentials, and 2 to 4% with semicore ones, which free the next s and p shells. With either they were about 4% too small at O, and 3% too large at H. In four cells of amorphous InGaZnO₄, semicore potentials raised In's by 10%, Ga's by 9% and Zn's by 4%. No value here is corrected for that. In five defects' cells with the usual potentials, a cutoff of 600 eV or four k-points moved an element's in r²SCAN by under 1% on average. No larger cell was tried, and no second code has repeated a film.", "lab_check": "Against seven measured couplings of Zn, Ga and O in crystalline oxides and hydroxides, r²SCAN's median miss was 20%, which misses our bar of 15%, LAK's 20% and HSE06's 18%. r²SCAN's were 20 to 26% too small at three Ga, 43% at the one Zn, and up to 17% too large at three O. With semicore potentials, which we tried afterwards, its median miss was 18%. We found none at In or H, or in a film.", "series": "Quadrupole couplings: pairs of H in oxygen vacancies in amorphous In–Ga–Zn oxide (In:Ga:Zn = 1:1:2)", "cell": {"name": "cell 8, site 133", "atoms_with_no_defect": "In18 Ga18 Zn36 O90", "side_Å": 12.73, "film's_density_g/cm³": 5.67}, "charge": "+2", "hydrogen_is": "one H on metal and a hydroxyl", "metals_about_the_vacant_site_in_the_perfect_film": "In2Zn2", "atoms_within_4_Å_of_the_defect_or_described_below,_by_their_numbers_in_this_cell,_xyz_in_Å": "the vacant site: 0.22 0.04 0.20; H 161: 0.00 0.00 0.00; H 162: 1.95 -3.03 1.78; O 82: 2.88 -3.25 1.52; Zn 65: -0.61 -1.65 0.04; O 102: 0.35 -2.22 1.62; In 8: -1.05 1.67 -0.42; Zn 43: 2.50 -3.41 -0.37; In 13: 1.06 -0.21 -2.11; Zn 59: 4.07 -1.97 2.63; Zn 47: 1.08 -0.66 2.58; O 117: -0.73 0.94 -2.38; Ga 25: -0.54 -3.46 2.76; O 88: 0.92 2.77 0.09; O 120: 0.53 -3.68 4.20; O 74: -0.33 -2.14 -1.91; In 4: 3.87 -5.12 2.43; O 106: 0.96 -4.86 -0.37; O 112: 1.15 1.38 2.79; O 155: -2.52 -1.78 -0.26; O 107: 2.94 -0.56 3.40; O 149: 4.25 -3.53 3.84; O 80: 2.39 -1.71 -1.31; O 73: -1.32 2.52 1.56; Ga 24: 0.48 2.82 1.89; O 93: -3.07 1.19 -0.12; O 99: 2.22 1.58 -2.10; O 78: 3.45 0.97 0.85; Zn 52: 2.81 2.29 -0.46; O 75: 2.34 -6.09 3.44; O 104: -0.83 -5.20 2.20; Zn 41: 0.60 -2.10 5.23; Ga 35: -0.67 -5.50 0.38; O 98: 5.59 -4.29 1.38; Zn 36: 0.96 -5.49 4.67; O 81: -0.14 -0.66 4.13; O 135: 3.68 -4.65 -1.40; Zn 38: -3.96 -0.55 0.10", "nuclei": [{"nucleus": "²H of atom 161", "is": "an H on metal", "neighbours_(and_how_many_O_each_metal_has)": "Zn at 1.76 Å (3 O), In at 2.02 Å (5 O), In at 2.37 Å (5 O); nearest O at 2.66 and 2.77 Å", "C_Q_MHz": {"r²SCAN": 0.038, "LAK": 0.04, "HSE06": 0.039}, "η": {"r²SCAN": 0.17, "LAK": 0.17, "HSE06": 0.19}}, {"nucleus": "²H of atom 162", "is": "a hydroxyl's H", "neighbours_(and_how_many_O_each_metal_has)": "nearest O at 0.985 and 1.80 Å; its O has Zn at 1.94 Å (4 O), Zn at 2.07 Å (4 O), In at 2.30 Å (6 O)", "C_Q_MHz": {"r²SCAN": 0.237, "LAK": 0.236, "HSE06": 0.237}, "η": {"r²SCAN": 0.05, "LAK": 0.06, "HSE06": 0.05}}, {"nucleus": "¹⁷O of atom 82", "is": "a hydroxyl's O", "neighbours_(and_how_many_O_each_metal_has)": "Zn at 1.94 Å (4 O), Zn at 2.07 Å (4 O), In at 2.30 Å (6 O); H at 0.985 Å", "from_the_defect_Å": 0.99, "in_the_perfect_film": "Zn at 1.82 Å (4 O), Zn at 1.91 Å (4 O), In at 2.14 Å (6 O)", "moved_from_there_Å": 0.52, "in_the_perfect_film_in_r²SCAN": {"C_Q_MHz": 3.82, "η": 0.34}, "C_Q_MHz": {"r²SCAN": -4.57, "LAK": -4.84, "HSE06": -4.64}, "η": {"r²SCAN": 0.48, "LAK": 0.38, "HSE06": 0.48}}, {"nucleus": "⁶⁷Zn of atom 65", "is": "the nearest metal to an H on metal", "neighbours": "O at 1.94, 1.94 and 2.03 Å; H at 1.76 Å; nearest metal In at 3.08 Å", "from_the_defect_Å": 1.76, "in_the_perfect_film": "O at 1.90, 1.97, 1.97 and 2.04 Å; nearest metal Zn at 2.96 Å", "moved_from_there_Å": 0.2, "in_the_perfect_film_in_r²SCAN": {"C_Q_MHz": -21.7, "η": 0.7}, "C_Q_MHz": {"r²SCAN": -21.4, "LAK": -21.6, "HSE06": -22.2}, "η": {"r²SCAN": 0.7, "LAK": 0.69, "HSE06": 0.68}}], "other_atoms_within_4_Å": {"columns": "the atom (and its neighbours), its distance from the defect in Å, C_Q in MHz in the perfect film in r²SCAN, the same here in r²SCAN, LAK and HSE06, and η here in r²SCAN", "rows": ["O 102 (GaZn2, was GaZn3) 1.80 -2.06 4.34 4.16 4.42 0.34", "In 8 (5 O and 1 H, was 6 O) 2.02 -159 225 222 238 0.82", "Zn 43 (4 O) 2.25 -24.7 21.7 22.1 22.0 0.28", "In 13 (5 O and 1 H, was 6 O) 2.37 127 143 142 153 0.64", "Zn 59 (4 O) 2.52 -21.9 18.9 19.4 19.3 0.76", "Zn 47 (4 O, was 5 O) 2.62 29.1 20.5 20.8 20.9 0.74", "O 117 (In2Ga) 2.66 4.45 4.96 4.59 5.21 0.45", "Ga 25 (4 O) 2.71 -11.9 14.7 14.5 15.2 0.95", "O 88 (InGaZn2) 2.82 -1.94 -1.61 1.56 1.70 0.99", "O 120 (GaZn2) 2.88 4.77 4.30 3.91 4.53 0.34", "O 74 (In2Zn2) 2.89 2.14 -2.52 -2.42 -2.63 0.75", "In 4 (6 O) 2.90 175 227 226 240 0.40", "O 106 (GaZn3) 2.99 -3.23 4.11 3.92 4.26 0.68", "O 112 (InGaZn2) 3.07 -1.62 -2.03 -1.88 -2.13 0.63", "O 155 (In2Zn2) 3.10 2.08 2.26 2.16 2.35 0.83", "O 107 (InGaZn2) 3.12 2.96 -2.52 -2.49 -2.54 0.59", "O 149 (InZn3) 3.12 -0.80 -1.15 -1.16 -1.10 0.35", "O 80 (InGaZn, was InGaZn2) 3.17 3.80 5.84 5.44 6.08 0.25", "O 73 (InGaZn2) 3.22 1.88 1.86 1.64 2.04 0.41", "Ga 24 (4 O) 3.27 16.0 14.7 14.7 15.2 0.49", "O 93 (InZn3) 3.30 3.10 3.02 2.88 3.14 0.33", "O 99 (In2Zn) 3.41 3.85 4.15 3.81 4.39 0.75", "O 78 (In2Zn) 3.43 3.80 4.10 3.82 4.32 0.27", "Zn 52 (4 O) 3.49 -17.9 -19.6 -19.9 -20.5 0.45", "O 75 (InGaZn) 3.50 5.37 5.33 4.88 5.59 0.46", "O 104 (Ga2Zn) 3.55 4.62 4.74 4.46 4.88 0.19", "Zn 41 (4 O) 3.82 20.7 17.2 17.6 17.7 0.48", "Ga 35 (4 O) 3.86 -7.7 -6.4 -6.4 -6.6 0.40", "O 98 (In2Zn2) 3.87 -2.49 -2.20 -2.11 -2.22 0.39", "Zn 36 (4 O) 3.91 14.7 14.2 14.6 14.7 0.29", "O 81 (Zn4) 3.94 -1.84 -2.02 -2.04 -1.99 0.97", "O 135 (In2Zn2, was In2Zn) 3.96 3.78 2.02 1.86 2.17 0.13", "Zn 38 (4 O) 4.00 43.3 45.6 46.4 45.6 0.11"]}, "run_times": ["r²SCAN ground state, with core levels and field gradients, in VASP, 2 runs (162 to 163 atoms): 724 to 762 s each on 16 vCPUs (AMD EPYC, Intel Xeon).", "LAK ground state, with core levels and field gradients, in VASP (163 atoms): 1,977 s on 16 vCPUs (Intel Xeon).", "HSE06 ground state, with core levels and field gradients, in VASP (163 atoms): 3,248 s on 16 vCPUs (AMD EPYC)."]}